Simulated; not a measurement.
{"formula": "Rb3BiPu3S8", "space_group": "R-3m", "property": "band gap", "method": {"name": "HSE06, without phonons or spin–orbit coupling", "program": "dft"}, "notes": ["HSE06 exaggerates a metal's splitting of the spins, and can make a half-metal of one that really has no such gap, or no moments.", "The calculation keeps the crystal's symmetry, so it could miss a gap that needs orbitals or charges to order, or atoms to pair.", "The remaining notes are on the crystal's structure and ground state.", "A partly filled 5f shell has several states in r²SCAN, and a calculation can end in one that is up to 0.1 eV per atom above the lowest, with another gap and another ranking of the magnetic orders.", "r²SCAN+rVV10 can give a metal moments that are too large, or that the real one lacks, and can choose the wrong order."], "caution": "Some of these results are doubtful; see the notes after them.", "structure": {"cell": {"a": 8.198, "c": 22.896}, "sites": [["Rb", "9d", 0.5, 0, 0.5], ["Bi", "3a", 0, 0, 0], ["Pu", "9e", 0.5, 0, 0], ["S", "6c", 0, 0, 0.2686], ["S", "18h", 0.1638, 0.8362, 0.6029]], "relaxed_in": "r²SCAN+rVV10", "starting_structure": "a calculated one from the Alexandria database"}, "values": {"band_gap_eV": 0.0, "gap_of_one_spin_eV": 3.39}, "ground_state": {"method": "r²SCAN+rVV10", "program": "dft", "energy_above_hull_meV_per_atom": 1, "band_gap_eV": 0.0, "band_gap_with_spin_orbit_eV": 0.0, "magnetic_order": "ferromagnetic", "kind_of_order_is_decided_in_this_method": false}, "notes_on_the_results": {"notes": ["It is a half-metal in HSE06: the minority spin has a gap of 3.39 eV, with the Fermi level about 0.6 eV above the gap's lower edge.", "In r²SCAN+rVV10 it is a half-metal too.", "The remaining notes are on the crystal's structure and ground state.", "The ground state's moments on plutonium are the spins alone, without the orbital moments that spin–orbit coupling brings. The real moments on plutonium, and their order, may be quite different, or they may vanish.", "The magnetic order is undecided, since the lowest states are too close to rank with confidence.", "The ground state's Fermi level lies less than 0.1 eV below a gap of about 0.4 eV, with 1 hole between them for every 15 atoms. r²SCAN puts the filled 5f levels of plutonium too high and the empty ones too low, which can close a gap, and then makes its magnetic order unreliable.", "Spin–orbit coupling takes the ground state's density of states at the Fermi level from 0.60 to 0.75 per eV per atom. So large a change may come from a sharp peak, and is then unreliable."], "on_the_method": {"known_error": "In our tests HSE06 and r²SCAN disagreed on which magnets are half-metals, as on Co₂MnSi and Co₂FeSi, and we have no test of one spin's gap against measurement."}}, "run_times": {"this_property": ["HSE06 single point with band energies (15 atoms, 50 k-points, bands at 5 k-points, spin-polarised): 10 min on 16 vCPUs (Intel Xeon).", "HSE06 single point with band energies (15 atoms, 50 k-points, bands at 5 k-points, spin-polarised): 15 min on 32 vCPUs (Intel Xeon).", "PBEsol+U single point, 3 runs (15 atoms, 9 k-points, spin-polarised): 15 to 30 s each on 4 vCPUs (Intel Xeon), summing to 69 s.", "PBEsol+U search for the lowest filling of the orbitals (15 atoms, 9 k-points, spin-polarised, light settings): 27 s on 4 vCPUs (Intel Xeon).", "Together these used 11 vCPU-hours."]}}